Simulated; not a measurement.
{"formula": "Pd9Ag2Sb", "space_group": "P4/mmm", "property": "optical response and colour of a metal", "method": {"name": "r²SCAN", "program": "dft", "known_error": "In our tests on 21 metals, its reflectance near 633 nm missed the measured one by 4 percentage points in the median, but by 19 to 28 in copper, TiN and AuAl₂, and in an earlier test by 38 in VN."}, "notes": ["The spectrum is that of independent particles, without local fields or spin–orbit coupling. The free electrons' damping isn't calculated, but taken as 0.1 eV. The transitions between bands are smeared by 0.1 eV, and their lifetimes, which would smooth peaks and dips, are left out.", "A reflectance is a flat surface's at normal incidence, and the colour is that of its mirror reflection in daylight. They and ε are means over polarisations. The film is free-standing and has that mean ε, and the sunlight is AM1.5G. The sphere is far smaller than the wavelength, and a value for a range is a mean over photon energy.", "The lowest plasmon is taken as the first energy at which ε₁ rises through zero with an ε₂ under 2, or under 5 if that zero is sharp."], "structure": {"cell": {"a": 4.041, "c": 11.531}, "sites": [["Pd", "1a", 0, 0, 0], ["Pd", "2e", 0, 0.5, 0.5], ["Pd", "2g", 0, 0, 0.3336], ["Pd", "4i", 0, 0.5, 0.1657], ["Ag", "2h", 0.5, 0.5, 0.3352], ["Sb", "1c", 0.5, 0.5, 0]], "relaxed_in": "r²SCAN", "starting_structure": "a calculated one from the Alexandria database"}, "values": {"unscreened_plasma_energy_of_free_electrons_eV": 3.23, "least_unscreened_plasma_energy_over_polarisations_eV": 3.1, "polarisation_of_plasmon_and_onset": "none, as they are those of the mean ε", "lowest_plasmon_eV": null, "interband_onset_eV": null, "reflectance_percent": {"450 nm": 59, "550 nm": 61, "633 nm": 65, "650 nm": 66}, "permittivity_at_633_nm": {"ε1": -9.8, "ε2": 18}, "interband_ε2": {"0.5 eV": 176, "0.75 eV": 80, "1 eV": 48, "1.25 eV": 32, "1.5 eV": 27, "2 eV": 18, "3 eV": 10, "5 eV": 5.5}, "plasmonic_quality_−ε1/ε2_at_633_nm": 0.55, "colour_CIELAB": {"L*": 83, "a*": 1, "b*": 2, "C*": 3}, "sunlight_absorbed_by_an_opaque_piece_percent": 32, "daylight_through_a_10_nm_film_percent": 25, "width_of_hyperbolic_range_eV": 0.0, "absorption_of_a_small_sphere_in_water_um2_per_um3": {"400 to 700 nm": 18, "700 to 1350 nm": 4.0}, "mean_interband_ε2_from_800_to_2500_nm": 62}, "ground_state": {"method": "r²SCAN", "program": "dft", "energy_above_hull_meV_per_atom": 29, "magnetic_order": "none"}, "notes_on_the_results": {"notes": ["The free electrons' plasma energy is 3.23 eV (3.3 across c and 3.1 along c). The mean ε₁ first rises through zero at 0.33 eV, but with an ε₂ of 219 that is too damped to count as a plasmon. The mean ε has no plasmon up to 24 eV.", "The mean ε₂ of the transitions between bands is already over 1 at 0.3 eV, the lowest energy that is looked at, so no onset is given.", "At 633 nm, depending on the polarisation, it reflects 64% across c and 67% along c, a contrast of 3 points.", "The absorption of a small sphere of it in water has no strong, clear peak between 0.5 and 5 eV, but rises to 86 μm² per μm³ by 5 eV. The sphere's plasmon needs ε₁ near −3.5 and a small ε₂.", "From 7.19 eV to 7.39 eV, ε₁ is negative for one polarisation and positive for another, and that is the widest of several such stretches. But to count as hyperbolic it has to be larger in size than ε₂ in both, and no such range is 0.05 eV wide. Within that stretch it comes nearest at 7.27 eV, where ε is 0.12 + 2.8i across c and −0.11 + 2.8i along c."]}, "run_times": {"this_property": ["r²SCAN single point with independent-particle optics (12 atoms, 324 k-points, 162-point k-mesh for the optics, 211 bands, k·p interpolation between the k-points): 6.7 min on 4 vCPUs (Intel Xeon)."]}}